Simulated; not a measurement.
{"formula": "Cd2SeS", "space_group": "I-42d", "property": "vacancy", "of": {"defect": "S vacancy", "charge": 0}, "method": {"name": "r²SCAN+rVV10 supercell, relaxed in a fixed cell", "program": "dft", "known_error": "In 25 pure metals the vacancy's energy was 0.3 eV from the measured one on average and up to 1.1 eV off, and five vacancies other than O's in compounds with a gap were 0.2 to 1.1 eV too low; no alloy or metallic compound was checked, and of magnetic compounds only two oxides, whose O vacancies were 0.3 and 0.9 eV too high."}, "notes": ["It is in a supercell of 64 atoms that repeats every 12.0 Å.", "In the compound the chemical potential of S is at most its element's, and wherever it is lower, the vacancy costs less by as much.", "Only the neutral defect was calculated, though in a crystal with a gap a charged one may cost less.", "The remaining notes are on the crystal's structure and ground state.", "The gap in r²SCAN+rVV10 is typically 20 to 30% too narrow, by our tests."], "structure": {"cell": {"a": 5.976, "c": 11.94}, "sites": [["Cd", "8d", 0.2646, 0.25, 0.125], ["Se", "4a", 0, 0, 0], ["S", "4b", 0, 0, 0.5]], "relaxed_in": "r²SCAN+rVV10", "starting_structure": "a calculated one from the Alexandria database"}, "values": {"formation_energy_with_its_atom_put_in_its_element_eV": 2.95, "the_same_with_no_atom_moved_eV": 3.73, "element_as": "orthorhombic S₈ (space group Fddd)", "change_of_net_moment_muB": 0.0}, "ground_state": {"method": "r²SCAN+rVV10", "program": "dft", "energy_above_hull_meV_per_atom": 4, "magnetic_order": "none"}, "notes_on_the_results": {"notes": ["Relaxing moves the nearest atoms: 4 Cd by between 0.63 Å inwards and 0.47 Å outwards. The distances that shorten by 0.4 Å or more, to under 3.6 Å, are 3 Cd–Cd from 4.14 to 3.08 Å.", "The crystal's gap in r²SCAN+rVV10 is 1.24 eV, and the vacancy leaves no level deep in it, and no free electrons or holes. Its filled levels lie in the valence band or near it, so any electrons that it frees lie that low, which doesn't rule out a deep donor.", "A learned potential (PET-OMat) gave DFT its first guess. It also pushed the atoms around this vacancy to look for other minima, and the lowest that it reached in that way led DFT to the form that counts. Such a search can miss a still lower one. Also relaxed: the same site from its first guess, 0.03 eV higher (its largest move is Cd's 0.49 Å and its shortest new contact is Cd–Cd at 3.29 Å)."]}, "run_times": {"this_property": ["The learned potential PET-OMat, relaxations of a supercell with a vacancy (63 atoms, 1 defect position): 39 s on 16 vCPUs (AMD EPYC).", "r²SCAN+rVV10 relaxation in a fixed cell, 4 runs (9 k-points): from 40 s (63 atoms, 4 steps) to 1.7 min (63 atoms, 5 steps) on 16 vCPUs (AMD EPYC), summing to 4.8 min.", "r²SCAN+rVV10 single point, 9 runs (63 atoms): from 26 s (9 k-points) to 1.7 min (9 k-points, spin-polarised) on 16 vCPUs (AMD EPYC), summing to 8.9 min.", "r²SCAN+rVV10 single point, 2 runs (8 atoms): 8 s (72 k-points) and 10 s (128 k-points) on 4 vCPUs (AMD EPYC).", "Together these used 3.8 vCPU-hours.", "Its runs, timed or not, include those on the perfect crystal, but not any shared ones behind its element's energy."]}}